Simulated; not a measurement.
{"formula": "ZrSe2", "space_group": "P-3m1", "property": "the optical frequencies, with the atoms that move in each", "method": {"name": "lattice dynamics at Γ, starting from the crystal as relaxed in B3LYP", "program": "our DFT code", "run_in": "B3LYP", "as_run": ["Our DFT code calculated the vibrations at Γ by perturbation theory in B3LYP, for the relaxed crystal."], "in_general": "The harmonic frequencies at the zone centre of the primitive cell are calculated in the ground state's own method and magnetic order, for a metal or an insulator. They leave out the longitudinal shift, anharmonicity and the rest of the zone, so they can't show that a crystal is stable. Against 15 or more crystals' measurements, r²SCAN's and HSE06's highest frequency was typically 2 or 3% off, more if soft. Our DFT code gives the force constants, or VASP the forces on displaced atoms, from which our own scripts take them. The scripts impose the crystal's symmetry and the acoustic sum rule, and find the modes."}, "notes": ["Our DFT code calculated the vibrations at Γ by perturbation theory in B3LYP, for the relaxed crystal."], "caution": "Some of these results are doubtful; see the notes after them.", "structure": {"cell": {"a": 3.872, "c": 9.538}, "sites": [["Zr", "1a", 0, 0, 0], ["Se", "2d", "1/3", "2/3", 0.1626]], "relaxed_in": "B3LYP", "starting_structure": "a calculated one from the Materials Project"}, "values": {"lowest_optical_vibration_at_Γ_in_cm⁻¹": 95, "highest_vibration_at_Γ_without_the_longitudinal_shift_in_cm⁻¹": 251}, "notes_on_the_results": {"notes": ["Optical vibrations at Γ in cm⁻¹, each with the element that has the largest share of its kinetic energy: 95 (×2, 63% Zr), 142 (×2, 100% Se), 185 (100% Se), 251 (63% Zr). In a polar crystal these are the transverse frequencies.", "Each element's frequency in cm⁻¹, if one of its atoms moved in every primitive cell, all in step, with the other atoms held, as a root mean square over sites and directions: Zr 131 and Se 132. That leaves out the forces between an atom and its own copies, the nearest 3.9 Å away, so an atom that moved alone could be far faster. The root mean square of all the frequencies at Γ, with the three acoustic ones as zero, is 132 cm⁻¹."], "on_the_method": {"caveats": ["Its layers, chains or molecules are all but unbound in this functional, so its volume probably depends on where the relaxation stopped."]}}, "run_times": {"this_calculation": ["Our DFT code, B3LYP DFPT Γ-point phonons with their ground state (3 atoms, 243 k-points): 2.4 min on 32 vCPUs (Intel Xeon)."]}}